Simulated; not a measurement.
{"formula": "LaSeS", "space_group": "P4/nmm", "property": "Bader charges", "method": {"name": "r²SCAN, with Bader's analysis of the density", "program": "our DFT code", "known_error": "In our tests on over 100 crystals, our DFT code's and VASP's mean charges of an element differed by 0.01 e in the median, and by about 0.3 e at most, in perchlorates, where our DFT code's match a calculation with all the electrons."}, "notes": ["A Bader charge is not an oxidation state: in a salt it's usually smaller, and in an alloy it also counts how the atoms share the space.", "Our own script averages the atoms' charges, and gives any maximum of the density on a bond between two like atoms of a non-metal or metalloid to those atoms.", "Electrons between the atoms, as in an electride, count as an atom's unless the density has a maximum there."], "caution": "The crystal's structure or ground state is in some doubt; see the notes after the results.", "values": {"mean_charges_e": {"La": 1.89, "Se": -0.6, "S": -1.29}, "mean_basin_volumes_Å3": {"La": 20.3, "Se": 24.6, "S": 27.8}}, "structure": {"origin_choice": 2, "cell": {"a": 4.145, "c": 8.463}, "sites": [["La", "2c", 0.25, 0.25, 0.2855], ["Se", "2a", 0.75, 0.25, 0], ["S", "2c", 0.25, 0.25, 0.6341]], "relaxed_in": "r²SCAN", "starting_structure": "a calculated one from the Alexandria database"}, "ground_state": {"method": "r²SCAN", "program": "our DFT code", "energy_above_hull_meV_per_atom": 32, "magnetic_order": "none"}, "notes_on_the_results": {"notes": ["The remaining notes are on the crystal's structure and ground state.", "The crystal lies 32 meV per atom above another structure of this formula, one from the Materials Project in space group P2_1/c."]}, "run_times": {"this_property": ["Our DFT code, r²SCAN single point with Bader charges (6 atoms, 576 k-points): 10 s on 4 vCPUs (AMD EPYC)."]}}